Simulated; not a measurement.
{"formula": "W4Rh5Zn", "space_group": "P4/mmm", "property": "electric field gradients and quadrupole couplings", "method": {"name": "r²SCAN", "program": "dft", "known_error": "In our tests on 74 crystals, 83 quadrupole couplings of various elements lay typically 10% from the measured ones, and within 25% four times in five, though small ones can be far off."}, "notes": ["The gradients are for atoms at rest. Vzz is the tensor's principal value of largest size. A coupling is the size of eQVzz/h, for the isotope's tabulated quadrupole moment Q (Stone, IAEA, INDC(NDS)-0833, 2021). A site's number counts its element's sites in the structure's order.", "Spin–orbit coupling is left out, which can move the gradients at and beside W. In our tests it moved some heavy elements' by next to nothing, and Bi's in Bi₂Se₃ by over half.", "We haven't compared a gradient at W1 and W2 with measurement, so the known error doesn't cover it."], "caution": "Some of these results are doubtful; see the notes after them.", "values": {"sites": {"W1": {"Vzz_1e21_V_per_m2": 7.28, "asymmetry": 0.0}, "W2": {"Vzz_1e21_V_per_m2": 4.5, "asymmetry": 0.0}, "Rh1": {"Vzz_1e21_V_per_m2": -2.17, "asymmetry": 0.0}, "Rh2": {"Vzz_1e21_V_per_m2": -1.46, "asymmetry": 0.0}, "Rh3": {"Vzz_1e21_V_per_m2": 4.85, "asymmetry": 0.0}, "Zn": {"Vzz_1e21_V_per_m2": 0.46, "asymmetry": 0.0, "Vzz_axis": "along c", "isotope": "67Zn", "quadrupole_coupling_size_MHz": 1.36, "highest_NQR_line_MHz": 0.408}}}, "structure": {"cell": {"a": 2.761, "c": 18.854}, "sites": [["W", "2g", 0, 0, 0.103], ["W", "2g", 0, 0, 0.3089], ["Rh", "1c", 0.5, 0.5, 0], ["Rh", "2h", 0.5, 0.5, 0.2052], ["Rh", "2h", 0.5, 0.5, 0.4061], ["Zn", "1b", 0, 0, 0.5]], "relaxed_in": "r²SCAN", "starting_structure": "a calculated one from the Alexandria database"}, "ground_state": {"method": "r²SCAN", "program": "dft", "energy_above_hull_meV_per_atom": 30, "magnetic_order": "none"}, "notes_on_the_results": {"notes": ["At Zn, a coarser mesh of k-points changes the gradient by 8%.", "At W1, W2, Rh1, Rh2 and Rh3, a coarser mesh of k-points may change the gradient by up to a quarter, or by 0.04 × 10²¹ V/m² where it is small."]}, "run_times": {"this_property": ["r²SCAN single point with electric field gradients (10 atoms, 2,646 k-points): 19 s on 16 vCPUs (AMD EPYC).", "r²SCAN single point with electric field gradients (10 atoms, 1,296 k-points): 45 s on 4 vCPUs (AMD EPYC).", "Together these used 8.1 vCPU-minutes."]}}